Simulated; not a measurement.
{"formula": "Zr6CuBi2", "space_group": "P-62m", "property": "Bader charges", "method": {"name": "r²SCAN, with Bader's analysis of the density", "program": "our DFT code", "known_error": "In our tests on over 100 crystals, our DFT code's and VASP's mean charges of an element differed by 0.01 e in the median, and by about 0.3 e at most, in perchlorates, where our DFT code's match a calculation with all the electrons."}, "notes": ["Sites are numbered by element in the order of the structure's list, and are given only where an element's atoms differ by 0.05 e or more.", "A Bader charge is not an oxidation state: in a salt it's usually smaller, and in an alloy it also counts how the atoms share the space.", "Our own script averages the atoms' charges, and gives any maximum of the density on a bond between two like atoms of a non-metal or metalloid to those atoms.", "Electrons between the atoms, as in an electride, count as an atom's unless the density has a maximum there.", "The values leave out spin–orbit coupling."], "values": {"mean_charges_e": {"Zr": 0.91, "Cu": -2.02, "Bi": -1.72}, "charges_of_unlike_sites_e": {"Zr1": 0.88, "Zr2": 0.94}, "mean_basin_volumes_Å3": {"Zr": 19.1, "Cu": 22.0, "Bi": 32.6}}, "structure": {"cell": {"a": 7.821, "c": 3.814}, "sites": [["Zr", "3f", 0.3964, 0, 0], ["Zr", "3g", 0.7632, 0, 0.5], ["Cu", "1a", 0, 0, 0], ["Bi", "2d", "1/3", "2/3", 0.5]], "relaxed_in": "r²SCAN", "starting_structure": "a calculated one from the Materials Project"}, "ground_state": {"method": "r²SCAN", "program": "our DFT code", "energy_above_hull_meV_per_atom": 0, "magnetic_order": "none"}, "run_times": {"this_property": ["Our DFT code, r²SCAN single point with Bader charges (9 atoms, 637 k-points): 35 s on 4 vCPUs (AMD EPYC)."]}}